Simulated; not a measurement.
{"subject": "Segregation of Al in place of Co to the coincidence interface of Si-terminated CoSi2(111) with β-Si3N4(0001)", "series": ["Guests in place of Co at the coincidence interface of Si-terminated CoSi2(111) with β-Si3N4(0001), in which the guest changes", "Al in place of Co at the interfaces of CoSi2 (fluorite), in which the other material or the faces that meet changes"], "method": "Plane-wave PAW r²SCAN, at a cutoff of 510 eV, with no spin–orbit coupling, zero-point energy or entropy. The periodic cell has 116 sites and one guest for every 0.49 nm² of the interface, 7.5 Å from its images. Its size is fixed, and its second interface, whose atoms are held, is 15.3 Å away across the CoSi2. The learned potential PET-MAD proposed forms at the interface from 24 starts. r²SCAN relaxed 2 of those forms, mostly the likeliest to be lowest. The perfect crystal, in a cell of 96 sites, was searched likewise. Throughout, the perfect crystal included, the guest replaces one Co atom. It may prefer another sort of site, which isn't compared here. A guest beside a vacancy wasn't tried, and a large one may lie lower there. Nor was it tried on the sites of the Si3N4 or inside that, where it may lie lower. Relaxations ran to 0.015 eV/Å, looser than the program's default, on 6 k-points with a Gaussian smearing of 0.25 eV. Each energy is a single point on 42 k-points, at a smearing of 0.15 eV, with a search for lower electronic states, extrapolated to no smearing. In those the program solves a few k-points and interpolates to the rest, which isn't its default, and the search's trials take a coarser mesh. The other cells' meshes are about as dense. The other methods are such single points on r²SCAN's lowest structures, scaled to their own volume of CoSi2: PBEsol (480 eV, lengths × 0.9993) and RPBE (480 eV, lengths × 1.0144). Neighbours are an element's atoms up to 1.25 times as far as its nearest. A segregation energy is a form's energy less that of the guest's lowest form in the perfect crystal, so a negative one means that the interface binds it. Whether the guest would dissolve or precipitate isn't tested.", "known_errors": "In our tests on 6 cases at interfaces, twice the area moved the lowest segregation energy by 0.04 eV on average (8% of the mean size, and at most 0.11 eV), and the change in the work of separation by 0.07 eV on average (8% of the mean size, and at most 0.18 eV). Harder searches on other potentials found a form over 0.05 eV lower, in the bulk or at the interface, in none of 20 random cases, and on the faces in 4 of 20. None of those tests had a compound wire or SiO2. ", "lab_check": "Too few measurements could be compared to pass or fail our segregation energies at interfaces. Against the only one, a loosely measured enthalpy at Al's interface with Al₂O₃, r²SCAN bound the guest too weakly, by 57% of the measured size.", "clean_interface": {"method": "r²SCAN", "surface_cells_of_wire_and_partner": [4, 1], "angle_between_their_shortest_lattice_vectors_deg": 0.0, "wire_strain_percent": 0, "partner_principal_strains_percent": [-1.2, -1.2], "wire_thickness_A": 15.3, "partner_thickness_A": 11.9, "wire_atoms_in_a_full_layer": 12, "wire_atoms_added_at_the_interface": 0, "wires_outer_layers": [{"atoms": 12, "spacing_from_the_partners_first_layer_A": 2.38}], "pairs_across_the_interface": {"Co-N": {"shortest_A": 2.93}, "Co-Si": {"shortest_A": 2.3, "within_2.84_A": {"pairs_per_nm2": 6.1, "mean_A": 2.3}}, "Si-N": {"shortest_A": 1.77, "within_2.18_A": {"pairs_per_nm2": 8.2, "mean_A": 1.8}}, "Si-Si": {"shortest_A": 2.6, "within_2.66_A": {"pairs_per_nm2": 6.1, "mean_A": 2.6}}}, "a_layer_of_the_wire": "It has 3 planes, over which its values are means. The outermost plane is 1.64 Å from the partner's first layer.", "work_of_separation_J_m2": 3.08, "work_of_parting_one_layer_within_the_wire_J_m2": 3.13, "found_by": "learned potentials' searches over translations and the number of the wire's formula units, with the lowest forms relaxed in r²SCAN. The orientation and termination were chosen, and the interface was kept sharp."}, "doubts": ["Some of these results are doubtful; see the notes after them."], "in_the_perfect_crystal": [{"form": "in place of Co", "r²SCAN": {"site_without_the_guest": {"neighbours": "8 Si at a mean 2.30 Å", "Voronoi_volume_A3": 10.6}, "guest_to_neighbours_A": {"Si": [2.48, 2.48, 2.48, 2.48, 2.48, 2.48, 2.48, 2.48]}, "guest_Voronoi_volume_A3": 13.2, "largest_move_of_the_host_A": 0.18, "guest_Bader_charge_e": 1.88}}], "at_the_interface": [{"form": "in place of Co, 1.7 Å from the plane (the roomiest site)", "such_places_per_nm2": 2.04, "r²SCAN": {"site_without_the_guest": {"neighbours": "7 Si at a mean 2.32 Å", "Voronoi_volume_A3": 12.5}, "guest_to_neighbours_A": {"Si": [2.48, 2.48, 2.48, 2.48, 2.48, 2.49, 2.54], "N": [3.35, 3.35, 3.35, 3.68], "Co": [3.4, 3.4, 3.4, 3.88, 3.89, 3.89, 4.12, 4.12, 4.12]}, "guest_Voronoi_volume_A3": 15.4, "largest_move_of_the_host_A": 0.23, "guest_Bader_charge_e": 1.91, "segregation_energy_eV": -1.18}}, {"form": "in place of Co, 1.5 Å from the plane (the tightest site)", "such_places_per_nm2": 6.13, "r²SCAN": {"site_without_the_guest": {"neighbours": "8 Si at a mean 2.31 Å and 2 N at a mean 3.04 Å", "Voronoi_volume_A3": 10.7}, "guest_to_neighbours_A": {"Si": [2.4, 2.45, 2.46, 2.48, 2.52, 2.54, 2.65, 2.68], "N": [2.94, 3.23], "Co": [3.29, 3.59, 3.61, 3.74, 3.74, 3.94, 3.95, 4.01]}, "guest_Voronoi_volume_A3": 14.1, "largest_move_of_the_host_A": 0.38, "guest_Bader_charge_e": 1.92, "segregation_energy_eV": 0.13}}], "lowest_form": {"segregation_energy_eV": {"r²SCAN": -1.18, "PBEsol": -1.17, "RPBE": -1.06}, "agreement": "The methods agree on the sign. In r²SCAN, PBEsol and RPBE the interface binds the guest. They span 0.12 eV, or 10% of the largest."}, "cohesion": {"method": "The cell is parted between its two materials by 13 Å of vacuum, with a dipole correction, and relaxed. The change in the work of separation is the guest's energy on the faces less that in its lowest form at the interface (Rice and Wang's measure), so a positive one strengthens it and a negative one embrittles it. This is ideal brittle parting, with no plasticity, and it matters only as far as the guest gathers there. r²SCAN relaxed 1 of the potential's forms on the faces. The two materials stay joined at the cell's second interface.", "lab_check": "This sort missed its lab check, of the sign of a guest's effect on adhesion. With the guest in the lowest form that counted on either face, r²SCAN (in some cases r²SCAN+rVV10) had the right sign in 12 of 13 cases where it lowers a measured adhesion, and in 6 of 11 where it raises one (3 of 11 before we found values on oxides' faces unsound, and stopped counting them). With the guest kept on the wire's face those were 9 of 13 and 9 of 11. Most of the measurements are loose, and a bare face can be far more reactive than a real one.", "doubts": ["Some of these results are doubtful; see the notes after them."], "with_the_guest_on_the_face_of_the_wire": {"form": "in place of Co, in the outermost plane of the face of CoSi2", "r²SCAN": {"site_without_the_guest": {"neighbours": "7 Si at a mean 2.29 Å"}, "guest_off_that_site_A": 0.78, "guest_to_neighbours_A": {"Si": [2.41, 2.41, 2.41, 2.68, 2.68, 2.68]}, "largest_move_of_the_host_A": 0.26, "guest_Bader_charge_e": 1.71, "change_in_work_function_eV": -0.59, "segregation_energy_eV": -1.61}, "change_in_work_of_separation_eV_per_guest": {"r²SCAN": -0.43, "PBEsol": -0.42, "RPBE": -0.37}, "at_this_coverage": {"r²SCAN": {"J_m2": -0.14, "percent_of_the_clean_work": -4.6}}, "agreement": "The methods agree on the sign. In r²SCAN, PBEsol and RPBE it lowers the work of this parting, which may not be the easiest. They span 0.06 eV, or 14% of the largest."}, "with_the_guest_on_the_face_of_the_other_material": "No form there counted, so there's no value, though that parting may be the easier one.", "notes_on_the_results": {"doubts": ["So its faces are metastable, and the value of a guest that disturbs them is unsure by up to about 0.8 eV."]}}, "structure": {"about": "The lowest form at the interface, relaxed in r²SCAN, in Å, from the guest outwards. The interface is normal to z.", "cell": [[7.517, 0.0, 0.0], [-3.759, 6.51, 0.0], [3.759, -2.17, 27.273]], "atoms": "Al 0.00 0.00 0.00; Si -1.90 -1.44 0.69; Si -1.84 1.35 -0.98; Si 2.09 0.91 -0.98; Si -0.30 2.37 0.69; Si -0.25 -2.27 -0.99; Si 2.20 -0.92 0.69; Si 0.00 0.00 -2.54; N 2.40 -0.29 2.32; N -1.45 -1.93 2.32; N -0.95 2.22 2.32; Co 1.71 -2.93 -0.09; Co -3.40 -0.01 -0.09; Co 1.69 2.95 -0.09; N 0.00 0.00 3.68; Co 1.93 1.01 -3.22; Co -1.85 1.16 -3.22; Co -0.09 -2.18 -3.22; Si 1.55 -0.69 3.74; Si -1.38 -1.00 3.74; Si -0.17 1.69 3.74; Si 1.45 -3.26 2.19; Si -3.55 0.38 2.19; Si 2.10 2.89 2.19; Si -3.76 2.17 0.34; Si -3.66 -0.03 -2.47; Si 3.76 -2.17 -0.94; Si 0.05 2.16 -4.02; Si -1.90 -1.04 -4.02; Si 1.85 -1.13 -4.02; Si -1.91 3.35 -2.47; N 1.36 -2.39 3.70; N -2.75 0.02 3.70; N 1.39 2.38 3.70; N -3.76 2.17 2.19; Co 3.76 -2.17 -3.23; N 2.39 -0.24 5.18; N -1.40 -1.95 5.18; N -0.99 2.19 5.18; Si -3.76 2.17 -4.00; Si -1.88 1.09 -5.53; Si 1.88 1.08 -5.53; Si -0.01 -2.17 -5.53; Si 1.37 -3.32 5.16; Si 3.96 0.47 5.16; N 0.00 0.00 6.63; Co 0.00 2.16 -6.30; Co -1.88 -1.08 -6.30; Co 1.87 -1.09 -6.30; N -3.76 2.17 5.14; Si -1.37 -1.03 6.64; Si 1.58 -0.67 6.64; Si -0.20 1.70 6.64; Si -5.71 3.18 -2.47; Si 3.76 -2.17 -5.54; Si 0.00 0.00 -7.07; N 1.40 -2.38 6.62; N -2.76 -0.01 6.62; N 1.37 2.40 6.62; Co -3.76 2.17 -6.29; Si -3.76 0.00 -7.07; Si -1.88 3.26 -7.07; N -1.39 -1.95 8.10; N 2.39 -0.23 8.10; N -0.99 2.19 8.10; Si 5.95 -3.66 5.16; Si 1.37 -3.31 8.08; Si -1.86 -1.11 -8.59; Si -0.03 2.17 -8.59; Si 1.89 -1.06 -8.59; Si 3.96 0.47 8.08; N -3.76 2.17 8.07; Co 0.00 0.00 -9.37; N 0.00 0.00 9.56; Si -5.64 3.25 -7.07; Si -3.76 2.17 -8.59; Si -1.38 -1.01 9.56; Si 1.57 -0.69 9.56; Si -0.19 1.70 9.56; N 1.40 -2.39 9.54; N -2.78 -0.01 9.54; N 1.38 2.42 9.54; Co -3.71 0.01 -9.37; Co -1.91 3.29 -9.37; Si -1.84 1.12 -10.14; Si -0.05 -2.15 -10.14; Si 1.89 1.03 -10.14; Si 5.94 -3.66 8.08; Si 3.76 -2.17 -10.04; N -1.39 -1.92 11.02; N 2.36 -0.24 11.02; N -0.97 2.17 11.02; Co -5.66 3.21 -9.37; Si 1.39 -3.36 10.98; Si 3.92 0.48 10.98; Si 0.00 0.00 -11.72; N -3.76 2.17 10.98; Si -3.59 0.01 -11.62; Si -1.97 3.40 -11.62; N 0.00 0.00 12.53; Co -0.27 -2.15 -12.47; Co -1.73 1.31 -12.47; Co 2.00 0.85 -12.47; Si -1.49 -1.04 12.54; Si 1.65 -0.76 12.54; Si -0.16 1.81 12.54; N 1.42 -2.46 12.42; Si 5.97 -3.63 10.98; Co 3.76 -2.17 -12.30; N 4.68 0.01 12.42; Si -5.72 3.11 -11.62; Si -1.98 -0.91 -13.23; Si 1.78 -1.25 -13.23; Si 0.20 2.17 -13.23; Si -3.76 2.17 -12.87; N 5.18 -4.05 12.42"}, "notes_on_the_results": {"doubts": ["This cell is only 7.5 Å wide, so its energies depend on the coverage. "]}, "run_times": ["relaxations with the learned potential PET-MAD, which propose the guest's sites, 3 runs (96 to 116 atoms): 50 to 197 s each on 16 vCPUs (AMD EPYC, Intel Xeon).", "r²SCAN relaxation, 10 runs (96 to 116 atoms): 70 to 807 s each on 8 vCPUs (AMD EPYC, Intel Xeon).", "r²SCAN single point, with a search for lower electronic states, in the DFT code, 5 runs (96 to 116 atoms): 477 to 2,928 s each on 8 vCPUs (AMD EPYC, Intel Xeon).", "PBEsol stresses of the perfect crystal, for its lattice, in the DFT code (3 atoms): 6 s on 16 vCPUs (AMD EPYC).", "PBEsol single point, with a search for lower electronic states, in the DFT code, 5 runs (96 to 116 atoms): 220 to 503 s each on 8 vCPUs (AMD EPYC, Intel Xeon).", "RPBE stresses of the perfect crystal, for its lattice, in the DFT code (3 atoms): 6 s on 16 vCPUs (AMD EPYC).", "RPBE single point, with a search for lower electronic states, in the DFT code, 5 runs (96 to 116 atoms): 225 to 545 s each on 8 vCPUs (AMD EPYC, Intel Xeon).", "r²SCAN single point, with a search for lower electronic states, in the DFT code (116 atoms): 40 s on one H200.", "r²SCAN single point, with a search for lower electronic states, in the DFT code (116 atoms): 37 s on one H100.", "PBEsol single point, with a search for lower electronic states, in the DFT code (116 atoms): 23 s on one H200.", "RPBE single point, with a search for lower electronic states, in the DFT code (116 atoms): 22 s on one H200."]}